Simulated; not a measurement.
{"formula": "Ba2Ni2Si", "space_group": "R-3m", "property": "relaxed structure and formation energy", "method": {"name": "r²SCAN+rVV10", "program": "dft", "known_error": "On layered crystals in our tests, it missed measured formation enthalpies by 0.08 eV per atom and volumes by 1.9% on average. Its competing phases and elements may have used one too. Put on one zero, their energies agreed within 0.13 meV per atom in nine of ten, but about one magnetic run in fifty ended in another state."}, "notes": ["A learned potential took the relaxation's first steps, and DFT finished it. No distortion of lower symmetry was looked for, except any that an order of spins or orbitals brings, so the crystal may be unstable against one.", "The hull is built from a list of measured and predicted phases of these elements, in the same method. Most of those were relaxed by a learned potential and then loosely by DFT, which in a few left the potential's cell as it was.", "In our tests the cohesive energies of 22 transition metals missed by 0.4 eV per atom on average, and a compound carries its elements' errors in proportion.", "The states at the Fermi level are averaged over about 0.1 eV.", "The formation energy is relative to bcc Ba, ferromagnetic fcc Ni and diamond Si.", "Our list of phases has no other structure of this formula, so none was compared.", "r²SCAN+rVV10 can give a metal moments that are too large, or that the real one lacks, and can choose the wrong order."], "caution": "Some of these results are doubtful; see the notes after them.", "structure": {"cell": {"a": 4.054, "c": 27.666}, "sites": [["Ba", "6c", 0, 0, 0.4278], ["Ni", "6c", 0, 0, 0.3184], ["Si", "3a", 0, 0, 0]], "relaxed_in": "r²SCAN+rVV10", "before_relaxation": {"source": "a calculated one from the Alexandria database", "space_group": "R-3m", "cell": {"a": 4.102, "c": 28.883}, "sites": [["Ba", "6c", 0, 0, 0.4256], ["Ni", "6c", 0, 0, 0.3188], ["Si", "3a", 0, 0, 0]]}}, "values": {"formation_energy_eV_per_atom": -0.351, "energy_above_hull_meV_per_atom": 21, "cohesive_energy_eV_per_atom": 4.17, "band_gap_eV": 0.0, "states_at_fermi_level_per_eV_per_atom": 0.57, "unenhanced_sommerfeld_coefficient_mJ_per_K2_per_mol_of_atoms": 1.34, "density_g_per_cm3": 5.32, "volume_Å3_per_atom": 26.25, "magnetic_order": "ferromagnetic", "kind_of_order_is_decided_in_this_method": false, "net_moment_μB_per_formula_unit": 0.95, "dimensions_of_bonding": 2, "is_polar": false, "nearest_neighbours_Å": {"Ni–Si": 2.38, "Ba–Ni": 3.03}, "neighbours": {"Ba": "4 Ni (1 at 3.03 and 3 at 3.21 Å)", "Ni": "3 Si at 2.38 Å, 3 Ni at 2.48 Å and 4 Ba (1 at 3.03 and 3 at 3.21 Å)", "Si": "6 Ni at 2.38 Å"}, "shortest_distances_of_other_pairs_Å": {"Ba–Si": 3.51, "Ba–Ba": 3.99}, "lowest_mixture_of_other_formulas": [{"formula": "BaNi2Si", "space_group": "Pmmn", "share_of_atoms": 0.8, "formation_energy_eV_per_atom": -0.466, "structure_is_from": "OQMD"}, {"formula": "Ba", "share_of_atoms": 0.2}], "energy_above_that_mixture_meV_per_atom": 21}, "notes_on_the_results": {"notes": ["The strongest bonds, judged by their lengths, form layers, and the shortest contact between those is Ba–Ba at 3.99 Å.", "The magnetic order is undecided, since a rougher run with opposed spins, which are slight within the atomic spheres, ended near or below parallel spins and wasn't followed up.", "The Ba–Ba contact of 3.99 Å isn't counted as a bond, but is at most 5% longer than the bonds in Ba metal, so the crystal's bonding may well be three-dimensional after all."]}, "run_times": {"relaxation_and_ground_state": ["The learned potential PET-OMat, first guess at the structure, which DFT may not use (5 atoms): 11 s on 4 vCPUs (AMD EPYC).", "r²SCAN+rVV10 single point, 7 runs (5 atoms): from 7 s (100 k-points, spin-polarised) to 29 s (432 k-points, spin-polarised, light settings) on 4 vCPUs (AMD EPYC), summing to 92 s.", "r²SCAN+rVV10 single point, 4 runs: from 4 s (5 atoms, 722 k-points) to 17 s (10 atoms, 200 k-points, spin-polarised, light settings) on 16 vCPUs (AMD EPYC), summing to 41 s.", "r²SCAN+rVV10 relaxation, 2 runs (5 atoms, 392 k-points): 14 s (7 steps) and 27 s (spin-polarised, 6 steps) on 4 vCPUs (Intel Xeon 6975P-C).", "r²SCAN+rVV10 single point with band energies (5 atoms, 722 k-points, bands at 208 k-points, spin-polarised): 13 s on 16 vCPUs (AMD EPYC).", "Together these used 24 vCPU-minutes."]}}